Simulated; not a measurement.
{"formula": "Sr2ErMoO6", "space_group": "P2_1/c", "property": "dielectric response", "method": {"name": "r²SCAN+U (U = 2.7 eV on Mo) finite displacements for the vibrations and the Born charges, by forces and Berry phases, and HSE06 perturbation theory for the electronic permittivity, at 0 K, in its magnetic order", "program": "our DFT code", "known_error": "In our tests of this method on magnetic insulators in which HSE06 gave a value, most of them with a U, the electronic permittivity was typically 5% from the measured one (12 crystals, whose mean errors reached 10%), and the static one typically 7% (15, many measured at room temperature, whose mean errors reached 21%), but no tested crystal had 4f in the core or had a moment on a 4d or 5d metal."}, "notes": ["Perturbation theory here doesn't take r²SCAN with spin, so the electronic permittivity is HSE06's, on the same structure.", "The indices and the reflectance, at normal incidence, hold well below the gap and above the vibrations, and the polarisability is by Clausius and Mossotti's relation. A single permittivity is a mean over directions, and the single index and the reflectance follow from the mean electronic permittivity. The principal indices are listed lowest first, and the birefringence is their spread.", "Tensors have x along a and y in the plane of a and b, and a Born tensor is that of the atom at its site's listed position, with a row for each direction of the field. An element's sites are numbered in the structure's order.", "The listed frequencies are harmonic, at Γ and transverse, with each degenerate set given once. Stability away from Γ wasn't calculated.", "The remaining notes are on the crystal's structure and ground state.", "Er is calculated as trivalent, with its 4f electrons held in the core, so their moment and levels are left out. Its PAW file is pslibrary's, regenerated with an added f projector that was set by agreement with VASP.", "The gap in r²SCAN+U may be too narrow, but a U on Mo or W can also open a gap in a crystal that is really a metal.", "r²SCAN+U can choose the wrong magnetic order, or give one to a crystal that really has none.", "A U can give moments to a compound with one d electron that really has none, as it does the metal SrVO₃, and VO₂, whose ions really pair."], "caution": "Some of these results are doubtful; see the notes after them.", "values": {"static_permittivity": 26.6, "electronic_permittivity": 4.48, "ionic_permittivity": 22.2, "refractive_index": 2.12, "principal_refractive_indices": [2.104, 2.109, 2.137], "birefringence": 0.033, "reflectance_below_the_gap": 0.128, "electronic_polarisability_Å3_per_formula_unit": 17.6, "static_permittivity_tensor": [[27.6, 0, -1.2], [0, 28.1, 0], [-1.2, 0, 24.2]], "electronic_permittivity_tensor": [[4.46, 0, -0.03], [0, 4.43, 0], [-0.03, 0, 4.56]], "born_charges_e": [{"site": "Sr", "mean": 2.5, "tensor": [[2.57, -0.23, -0.06], [-0.07, 2.47, 0.02], [0.03, 0.08, 2.44]]}, {"site": "Er", "mean": 4.74, "tensor": [[4.81, -0.32, 0.49], [0.39, 4.65, 0.1], [-0.42, 0.23, 4.77]]}, {"site": "Mo", "mean": 6.46, "tensor": [[6.82, 0.38, -0.36], [0.63, 6.46, -0.22], [0.05, -0.04, 6.09]]}, {"site": "O1", "mean": -2.66, "tensor": [[-1.93, -0.07, -0.32], [-0.14, -1.65, 0.17], [-0.26, 0.03, -4.4]]}, {"site": "O2", "mean": -2.77, "tensor": [[-3.53, 1.43, 0.24], [1.46, -2.97, -0.16], [0.22, -0.11, -1.79]]}, {"site": "O3", "mean": -2.67, "tensor": [[-2.93, -1.19, 0.08], [-1.33, -3.4, 0.23], [0.18, 0.25, -1.68]]}], "infrared_active_frequencies_cm-1": [86, 88, 103, 107, 109, 123, 124, 139, 142, 171, 183, 191, 192, 203, 205, 239, 242, 251, 262, 286, 311, 323, 333, 347, 373, 380, 435, 509, 511, 516, 521, 537, 539], "permittivity_that_each_adds": [1.06, 0.35, 0.85, 0.15, 0.55, 0.35, 2.22, 0.23, 0.64, 1.87, 3.31, 0.0, 1.28, 1.41, 0.98, 0.46, 0.17, 0.0, 0.18, 0.4, 0.46, 0.91, 1.09, 0.92, 0.04, 0.0, 0.05, 0.28, 0.22, 0.5, 0.45, 0.08, 0.67], "other_optical_frequencies_cm-1": [99, 109, 112, 130, 139, 141, 148, 159, 167, 230, 253, 276, 283, 329, 380, 391, 394, 419, 523, 549, 583, 692, 763, 790], "highest_polar_longitudinal_frequency_cm-1": 736}, "structure": {"cell": {"a": 5.75, "b": 5.797, "c": 10.004, "beta": 124.53}, "sites": [["Sr", "4e", 0.2561, 0.0351, 0.7522], ["Er", "2a", 0, 0, 0], ["Mo", "2d", 0.5, 0, 0.5], ["O", "4e", 0.1916, 0.018, 0.2622], ["O", "4e", 0.2623, 0.6907, 0.0329], ["O", "4e", 0.3426, 0.2191, 0.0389]], "relaxed_in": "r²SCAN+U (U = 2.7 eV on Mo)", "starting_structure": "a calculated one from the Materials Project"}, "ground_state": {"method": "r²SCAN+U", "program": "our DFT code", "energy_above_hull_meV_per_atom": 0, "magnetic_order_without_4f_moments": "ferromagnetic"}, "notes_on_the_results": {"notes": ["Of the 22.2 that the ions add to the mean permittivity, 3.31 comes from the vibration at 183 cm⁻¹ (kinetic energy 48% O, 23% Er, 15% Mo and 15% Sr), 2.22 from that at 124 cm⁻¹ (54% Sr, 24% O and 17% Er) and 1.87 from that at 171 cm⁻¹ (52% O, 24% Er and 21% Mo). The lowest vibration that adds 0.1 or more is at 86 cm⁻¹ (49% Sr and 42% Er), and adds 1.06. The polar vibrations' mean frequency, weighted by what each adds and taken over inverse squares, is 161 cm⁻¹.", "The lowest optical vibration's kinetic energy is 49% Sr and 42% Er, and the highest one's 100% O.", "Where the gap without exact exchange is narrow or closed, as it is here, HSE06's electronic permittivity can be far off.", "The structure's symmetry forbids piezoelectricity.", "For comparison, the crystal was relaxed again and calculated wholly in PBEsol, with a U of 4.38 eV on Mo. Its volume there is 1.5% smaller. Its gap on the k-mesh is then 0.89 eV. That gives a mean electronic permittivity of 5.25 and a static one of 27.9, with the lowest vibration at 84 cm⁻¹. That relaxation, and any run in PBEsol with phonons or Berry phases, count in this record's times, but not in its values."]}, "run_times": {"this_property": ["Our DFT code, r²SCAN+U finite-difference Γ-point phonons with their ground state (20 atoms, 90 k-points, spin-polarised): 26 min on 16 vCPUs (AMD EPYC).", "Our DFT code, r²SCAN+U single point with Berry-phase polarisation, 31 runs (20 atoms, 245 k-points, spin-polarised): 30 s to 1.9 min each on 16 vCPUs (AMD EPYC), summing to 44 min.", "Our DFT code, HSE06 single point (20 atoms, 36 k-points, spin-polarised): 5.1 min on 16 vCPUs (AMD EPYC).", "Our DFT code, HSE06 DFPT permittivity and Born charges with their ground state (20 atoms, 36 k-points, 144-point k-mesh for the field's response in a reduced basis, 2×2×2 k-mesh for the exact exchange in that response, spin-polarised): 92 min on 32 vCPUs (AMD EPYC).", "Our DFT code, PBEsol+U single point, 4 runs (20 atoms, spin-polarised): from 11 s (24 k-points, light settings) to 39 s (36 k-points) on 4 vCPUs (AMD EPYC), summing to 96 s.", "Our DFT code, PBEsol+U single point, 2 runs (20 atoms, spin-polarised): 28 s (150 k-points) and 41 s (192 k-points) on 16 vCPUs (AMD EPYC).", "Our DFT code, PBEsol+U search for the lowest filling of the orbitals, 2 runs (20 atoms, spin-polarised, light settings): 10 s (12 k-points) and 2.5 min (8 k-points) on 4 vCPUs (AMD EPYC).", "Our DFT code, PBEsol+U relaxation (20 atoms, 72 k-points, spin-polarised, 7 steps): 77 s on 16 vCPUs (AMD EPYC).", "Our DFT code, PBEsol+U single point with band energies, 3 runs (20 atoms, 150 k-points, spin-polarised): from 31 s (bands at 35 k-points) to 60 s (bands at 162 k-points) on 16 vCPUs (AMD EPYC), summing to 2.0 min.", "Our DFT code, PBEsol+U DFPT Γ-point phonons, permittivity and Born charges with their ground state (20 atoms, 90 k-points, 360-point k-mesh for the field's response in a reduced basis, spin-polarised): 31 min on 16 vCPUs (AMD EPYC).", "Together these used 79 vCPU-hours."]}}